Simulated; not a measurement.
{"step": "cyclo[CH(SiH2)CHCHCHCH]* → (Cp)* + SiH2*", "abbreviations": {"Cp": "cyclopentadienyl, C5H5"}, "face": "CoSi₂(110)", "about": "Part of a network of reactions for the thermal atomic layer deposition of CoSi2 on itself. The slab was cut from the crystal at rev-vdW-DF2's lattice (a = 5.349 Å), and is 7.6 Å thick, with its lowest 60% of atoms held and Co and Si outermost. In rev-vdW-DF2 its surface energy is 16% above that of the lowest face that was tried, (111), at chemical potentials midway between those of the film's equilibria with its two neighbouring solids. In rev-vdW-DF2's tests of this slab with Cl, CO and an adatom, a finer k-mesh than the energies' moved an energy of adsorption by up to 0.03 eV (1.8%), a wider cell (where the site was the same) by 0.02 eV (1.3%), and more held layers by 0.03 eV (1.8%), where the percentages are of those energies' mean size.", "method": "Plane-wave PAW DFT in our DFT code. rev-vdW-DF2 made the structures and vibrations, from starts that learned potentials proposed, and r²SCAN+rVV10, optB88-vdW and RPBE are single points on those structures. optB88-vdW is close kin to rev-vdW-DF2, so their agreement shows little, and RPBE has no dispersion, so it binds large fragments too weakly. A star marks what is adsorbed. Each fragment is alone in its cell on a clean face, where a film that grows is crowded and rough. Energies are electronic, with no zero-point energy unless they say so. The slab is Co30Si60, with its lowest 54 atoms held, in a cell of 1.21 nm² by 25 Å, with a dipole correction. Its k-mesh is 2×2 shifted for structures and 3×3 shifted for energies, which are extrapolated from a Gaussian smearing of 0.2 eV. Each energy had a search for lower electronic states. rev-vdW-DF2's also tested for a magnet, and the other methods have spin only where it found one. Wavenumbers are with the slab held still, so by the reduced mass the stretch of a bond to one of its atoms is too low, by up to about half where that atom is much the lighter. Reactants and products are each at their lowest found, and apart, from runs that aren't among those timed here. Atoms count as bonded within 1.22 times the sum of their covalent radii plus 0.1 Å, and hollows of different stacking aren't told apart.", "search": "The learned potential PET-MAD began 18 scans and 40 guesses with the bonds half made, and refined the lowest, which it also tried at 24 other places. Another learned potential climbed from 32 copies of the lowest tops. DFT tried 3 of the lowest paths, and a lower one may exist. Moves between sites and conformers are taken to be faster than the step. One calculator jumped between all these structures, which is the likely cause of any warning on its trajectory's energy.", "known_errors": ["Against 15 barriers of small molecules on Ru, Rh, Ir and NiAl, derived from measurements (three are those of functionals that match molecular beams, one of them RPBE), the mean absolute error was 0.41 eV (46% of the mean size) in rev-vdW-DF2, 0.50 (55%) in r²SCAN+rVV10, 0.35 (39%) in optB88-vdW and 0.16 (18%) in RPBE. On average rev-vdW-DF2 put the 7 from the gas 0.56 eV (77%) too low, the 5 splittings on the surface 0.29 eV (31%) too low and the 3 recombinations 0.28 eV (22%) too high. In rev-vdW-DF2, 29 differences between them of over 0.2 eV (0.87 on average) were 58% off, and 86% had the right sign. So rev-vdW-DF2 missed our pass mark (0.2 eV and 25%, with differences under 50% off and 85% right in sign). RPBE met it. Trends between faces are barely tested. No measured case had a halogen, a precursor or a large ligand, or was on Mo or a silicide.", "A random 162 steps were searched again on PET-MAD alone, about three times as hard and from another seed. In rev-vdW-DF2 its top was over 0.1 eV lower (about 14% of a typical barrier) in 24, and that much higher in 11. Only 10 of the lower ones were converged saddles that lead to the products, and those were at most 0.5 eV lower.", "As a test of the program alone, VASP made r²SCAN+rVV10 single points on the same structures for 1099 steps of smaller fragments without spin. Its barriers differed from our DFT code's by a mean 0.004 eV (0.6% of their mean size), and by at most 0.03."], "outcome": "The top is a saddle that was converged on DFT's forces, with a negative curvature along its mode. DFT relaxations from its two sides gave the structures before and after it. Those could stop at 0.05 eV/Å, so either may be a shelf and no true minimum.", "top_above_the_reactants_eV": {"rev-vdW-DF2": 0.64, "r²SCAN+rVV10": 0.69, "optB88-vdW": 0.75, "RPBE": 0.73, "range": "0.11 eV, 16% of their mean size (0.11 eV without RPBE)"}, "reaction_energy_eV": {"rev-vdW-DF2": -0.01, "r²SCAN+rVV10": -0.11, "optB88-vdW": 0.18, "RPBE": 0.12, "range": "0.29 eV, 276% of their mean size (0.29 eV without RPBE)", "signs": "differ"}, "rates": {"about": "By transition-state theory, at kT/h over the highest in free energy of the top and the two sides, with no tunnelling, diffusion or count of equivalent paths. Where two fragments meet, a constant is per site, and is to be multiplied by both coverages. The adsorbate's atoms vibrate harmonically on a rigid slab, with imaginary modes and those under 50 cm⁻¹ raised to that, which understates the entropy of what is loosely bound.", "°C": [200, 300, 400], "forward": {"rev-vdW-DF2_zero_point_change_to_the_top_eV": -0.05, "rev-vdW-DF2_prefactor_over_the_top_at_300_°C_per_s": "2.6e+13", "log10_rate_constant_per_s": {"rev-vdW-DF2": [7.0, 8.2, 9.1], "r²SCAN+rVV10": [6.5, 7.8, 8.7], "optB88-vdW": [5.9, 7.3, 8.2], "RPBE": [6.1, 7.4, 8.4], "range": [1.1, 0.9, 0.9], "range_without_RPBE": [1.1, 0.9, 0.9]}}, "backward": {"rev-vdW-DF2_zero_point_change_to_the_top_eV": 0.01, "rev-vdW-DF2_prefactor_over_the_top_at_300_°C_per_s": "8.6e+13", "log10_rate_constant_per_s": {"rev-vdW-DF2": [6.8, 8.1, 9.1], "r²SCAN+rVV10": [5.2, 6.8, 7.9], "optB88-vdW": [7.6, 8.8, 9.6], "RPBE": [7.2, 8.4, 9.3], "range": [2.4, 2.0, 1.7], "range_without_RPBE": [2.4, 2.0, 1.7]}}}, "in_rev-vdW-DF2": {"apart": {"cyclo[CH(SiH2)CHCHCHCH]*": "Si to 1 Co and 1 Si; H to 1 Co; C to 1 Si (×2)", "(Cp)*": "C to 1 Co; C to 1 Si (×3); C to 1 Co and 1 Si", "SiH2*": "Si to 1 Co and 2 Si; H to 1 Co"}, "along_the_path": {"before": {"eV_against_the_top_on_the_structures_mesh": -0.49, "parting_Si1–C4_Å": 1.91, "bonded": "Si to 1 Co; C to 1 Si; C to 1 Co (×3)"}, "top": {"eV_against_the_top_on_the_structures_mesh": 0.0, "parting_Si1–C4_Å": 2.42, "bonded": "Si to 1 Co and 1 Si; C to 1 Si; C to 1 Co (×2)"}, "after": {"eV_against_the_top_on_the_structures_mesh": -0.16, "parting_Si1–C4_Å": 3.17, "bonded": "Si to 1 Co and 1 Si; C to 1 Si; C to 1 Co (×2)"}}, "at_the_top": {"bonds_to_the_slab_Å": {"Si1–Co(s)": [2.2], "Si1–Si(s)": [2.7], "C6–Si(s)": [1.99], "C8–Co(s)": [2.11], "C10–Co(s)": [2.19]}, "own_bonds_Å": {"Si1–H2": 1.5, "Si1–H3": 1.5, "Si1–C4": 2.42, "C4–C6": 1.5, "C6–C8": 1.51, "C8–C10": 1.43, "C4–C12": 1.39, "C10–C12": 1.44}, "bader_charge_e": -0.41, "bader_charges_e": {"Si1": 1.61, "C4": -0.19, "C6": -0.52, "C8": -0.15, "C10": -0.1, "C12": -0.02}, "work_function_eV": {"clean": 5.09, "with_it": 4.42}, "d_band_centre_of_the_bonded_atoms_when_clean_eV": -1.17, "largest_move_of_a_slab_atom_Å": 0.22, "wavenumbers_cm-1": "172i 90 105 116 132 215 289 309 338 478 525 568 611 622 719 733 778 800 840 877 909 928 933 961 1029 1042 1054 1202 1225 1322 1339 1438 2073 2105 2999 3025 3073 3108 3123", "structure_Å": "Si1 0.00 0.00 2.00; H2 0.18 1.15 2.96; H3 -1.07 -0.85 2.63; C4 1.92 -1.22 2.85; H5 1.80 -0.37 3.52; C6 3.12 -1.37 1.97; H7 4.01 -0.80 2.28; C8 3.29 -2.87 1.83; H9 4.30 -3.30 1.86; C10 2.14 -3.49 2.40; H11 2.05 -4.55 2.65; C12 1.36 -2.48 3.06; H13 0.48 -2.68 3.66; Co(s) 0.73 0.05 -0.07; Si(s) -1.15 1.46 0.04; Si(s) 2.65 -1.16 0.05; Co(s) 2.11 -3.52 0.21"}}, "run_times": ["a search for a fragment's poses with the learned potential PET-MAD (103 atoms): 1,091 s on 16 vCPUs (AMD EPYC).", "a search for a step's saddles with the learned potential PET-MAD (103 atoms): 2,671 s on 16 vCPUs (Intel Xeon).", "rev-vdW-DF2 search for a saddle and its ends in our DFT code, with the learned potential PET-MAD choosing the steps, 2 runs (103 atoms): 500 to 647 s each on 16 vCPUs (Intel Xeon).", "rev-vdW-DF2 relaxation of a slab in our DFT code (90 atoms): 25 s on 16 vCPUs (AMD EPYC).", "rev-vdW-DF2 single point on a slab in our DFT code, with a search for lower electronic states, 3 runs (90 to 103 atoms): 59 to 887 s each on 16 vCPUs (AMD EPYC, Intel Xeon).", "r²SCAN+rVV10 single point on a slab in our DFT code, with a search for lower electronic states, 2 runs (90 to 103 atoms): 132 to 238 s each on 16 vCPUs (AMD EPYC, Intel Xeon).", "optB88-vdW single point on a slab in our DFT code, with a search for lower electronic states, 2 runs (90 to 103 atoms): 63 to 154 s each on 16 vCPUs (AMD EPYC, Intel Xeon).", "RPBE single point on a slab in our DFT code, with a search for lower electronic states, 2 runs (90 to 103 atoms): 38 to 43 s each on 16 vCPUs (AMD EPYC).", "searches for saddles and their ends with a learned potential, and not DFT (103 atoms): 20 s on one shared H100.", "rev-vdW-DF2 force constants of an adsorbate by finite differences in our DFT code, 3 runs (103 atoms): 381 to 424 s each on 16 vCPUs (AMD EPYC)."]}